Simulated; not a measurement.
{"formula": "GaPSeS3", "space_group": "P1", "property": "point defect", "of": {"defect": "S vacancy", "site": ["S", "1a", 0.3552, 0.8577, 0.2605]}, "method": {"name": "HSE06 supercell at one k-point, with the atoms held where r²SCAN left them after a search in PBEsol, and corrected for its size", "program": "VASP 6.6.1, with our DFT code for the band gap and the permittivities, and pydefect 0.10.1 for the correction", "known_error": "Seven anion vacancies' levels were 0.5 eV from measured ones on average."}, "notes": ["Only the nearest neighbours are listed, so longer bonds may be left out.", "The remaining notes are on the crystal's structure and ground state.", "The gap in r²SCAN is typically 20 to 30% too narrow, by our tests."], "caution": "Some of these results are doubtful; see the notes after them.", "structure": {"cell": {"a": 5.611, "b": 5.718, "c": 5.937, "alpha": 117.49, "beta": 118.06, "gamma": 90.1}, "sites": [["Ga", "1a", 0, 0, 0], ["P", "1a", 0.2567, 0.7616, 0.5057], ["Se", "1a", 0.8854, 0.4092, 0.2509], ["S", "1a", 0.1543, 0.0935, 0.7446], ["S", "1a", 0.3552, 0.8577, 0.2605], ["S", "1a", 0.5937, 0.6569, 0.7444]], "relaxed_in": "r²SCAN", "starting_structure": "a calculated one from the Open Quantum Materials Database"}, "values": {"host_band_gap_eV": 3.14, "stable_charges": [2, 1, 0, -1, -2], "transition_levels": [{"charges": "+2/+1", "above_valence_band_eV": 0.61, "below_conduction_band_eV": 2.52}, {"charges": "+1/0", "above_valence_band_eV": 0.64, "below_conduction_band_eV": 2.5}, {"charges": "0/-1", "above_valence_band_eV": 2.31, "below_conduction_band_eV": 0.82}, {"charges": "-1/-2", "above_valence_band_eV": 2.52, "below_conduction_band_eV": 0.62}]}, "ground_state": {"method": "r²SCAN", "program": "our DFT code", "energy_above_hull_meV_per_atom": 3, "magnetic_order": "none"}, "notes_on_the_results": {"notes": ["Charges from +2 to −2 were calculated, in a supercell of 48 atoms whose images lie 11.2 Å apart. There, at one mean-value k-point, away from Γ, VASP relaxed 16 defect structures with PBEsol, and then, with r²SCAN, the best at each charge that the defect held. A relaxation stops, often at its first step in the second functional, once it is predicted to gain under 4 meV more in the first or 8 meV in the second, and that gain is counted. One that runs out of steps may have up to 50 meV left. The size correction (after Kumagai and Oba) uses a static permittivity of 7.6 to 9.2 by axis. Of three sites it is on the one that is lowest at a charge of +2, by 0.02 and 0.14 eV in PBEsol. Its other charges were started only there, and on another site its levels may differ.", "VASP then ran HSE06 on five of the defect's structures and on the perfect cell, with the atoms held. Those are the states that were stable in r²SCAN or might become so, and the hybrid hasn't tested any other charge. The valence-band top is the perfect cell's highest level, moved by r²SCAN's step from its k-point to the true top, and the gap of 3.1 eV is HSE06's by our DFT code.", "As the Fermi level rises through the gap, the defect's charge goes from +2 to +1, then 0, then −1, then −2. (+2/+1) lies 0.61 eV above the valence-band top and 2.52 eV below the conduction-band bottom. (+1/0) lies 0.64 eV above the valence-band top and 2.50 eV below the conduction-band bottom. (0/−1) lies 2.31 eV above the valence-band top and 0.82 eV below the conduction-band bottom. (−1/−2) lies 2.52 eV above the valence-band top and 0.62 eV below the conduction-band bottom.", "Counting from the valence-band top, the study from r²SCAN's energies, in the same gap, has (+2/0) at 0.60 eV; (0/−1) at 2.19 eV; (−1/−2) at 2.50 eV.", "At a charge of +2, one Ga atom nearby moves 1.2 Å away from the site, and then has 3 S at 2.23 to 2.65 Å and 1 Se at 2.38 Å. At a charge of +1, with one unpaired electron and 75% of the atoms' spin on one P, one Se and one S, one Ga atom nearby moves 1.2 Å away from the site, and then has 3 S at 2.23 to 2.63 Å and 1 Se at 2.38 Å. At a charge of 0, its nearest P (at first 2.05 Å away) moves about 0.25 Å inwards, and its nearest Ga (at first 2.30 Å away) moves about 0.3 Å inwards. At a charge of −1, with one unpaired electron and 40% of the atoms' spin on one Ga, its nearest P (at first 2.05 Å away) moves about 0.2 Å inwards, and its nearest Ga (at first 2.30 Å away) moves about 0.35 Å inwards. At a charge of −2, its nearest P (at first 2.05 Å away) moves about 0.15 Å inwards, and its nearest Ga (at first 2.30 Å away) moves about 0.55 Å inwards.", "The charges +1 and −1 are stable by 0.10 eV at most, which is within this method's error, so they may not all be stable. HSE06 often makes so wide a gap too narrow, by a few tenths of an eV or, in the widest, by over 2 eV, so levels may lie further from one edge or both than is given, and one just inside the true gap may be missed."]}, "run_times": {"this_property": ["Our DFT code, r²SCAN single point (6 atoms, 4×4×4 k-mesh): 14 s on 4 vCPUs (Intel Xeon).", "Our DFT code, HSE06 single point with band energies (6 atoms, 4×4×4 k-mesh, bands at 2 k-points): 35 s on 16 vCPUs (AMD EPYC).", "Our DFT code, r²SCAN single point with band energies (6 atoms, 5×5×5 k-mesh, bands at 4 k-points): 23 s on 4 vCPUs (Intel Xeon).", "Our DFT code, r²SCAN DFPT Γ-point phonons, permittivity and Born charges with their ground state (6 atoms, 120 k-points, further k-points of its own for the field's response): 30 s on 16 vCPUs (AMD EPYC).", "pydefect, finite-size charge corrections, 20 runs: 2 to 5 s each on 4 vCPUs, summing to 50 s.", "Its runs, timed or not, include those on the perfect crystal, and the semilocal search for the defect's structures."]}}